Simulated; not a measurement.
{"formula": "MnFeSiO4", "space_group": "Pnma", "property": "band gap and magnetic moments under pressure", "method": {"name": "r²SCAN+U (U = 1.7 eV on Mn and 2.5 eV on Fe), from cells of slightly less and more volume with the shape and atoms relaxed, at 0 K", "program": "dft", "known_error": "In our tests of r²SCAN on nine mostly stiff crystals without moments, the gap's dE/d ln V was on average 1.0 eV from the measured one and its dE/dP 7 meV per GPa, though a soft crystal's error per GPa can be many times that, and those tests say nothing of a magnet's slopes."}, "notes": ["The remaining notes are on the crystal's structure and ground state.", "In our tests on oxides, the gap in r²SCAN with a U missed measured ones by 0.5 eV on average, and was about as often too wide as too narrow.", "r²SCAN+U can choose the wrong magnetic order, or give one to a crystal that really has none."], "caution": "Some of these results are doubtful; see the notes after them.", "values": {"gap_slope_with_pressure_meV_per_GPa": 2.9, "gap_slope_with_log_volume_eV": -0.39, "least_direct_gap_slope_with_log_volume_eV": -0.37, "log_moment_slope_with_log_volume": 0.06, "hydrostatic_bulk_modulus_GPa": 133}, "structure": {"cell": {"a": 10.438, "b": 6.2, "c": 4.881}, "sites": [["Mn", "4a", 0, 0, 0], ["Fe", "4c", 0.2184, 0.25, 0.4817], ["Si", "4c", 0.3998, 0.25, 0.9311], ["O", "4c", 0.0451, 0.25, 0.7062], ["O", "4c", 0.4048, 0.25, 0.2627], ["O", "8d", 0.1686, 0.5387, 0.2912]], "relaxed_in": "r²SCAN+U (U = 1.7 eV on Mn and 2.5 eV on Fe)", "starting_structure": "a calculated one from the Materials Project"}, "ground_state": {"method": "r²SCAN+U", "program": "dft", "energy_above_hull_meV_per_atom": 8, "band_gap_eV": 2.43, "magnetic_order": "antiferromagnetic"}, "notes_on_the_results": {"notes": ["With 2% less and more volume (steps of 0.02 in ln V), and the shape and atoms relaxed, in the same magnetic order, the pressure changes by +2.79 and −2.55 GPa, which is a bulk modulus of 133 GPa. Each 1% of volume changes a by 0.52%, b by 0.26% and c by 0.22%.", "The r²SCAN+U gap changes by +9 meV when squeezed and by −7 meV when stretched, so dE/d ln V is −0.39 eV and dE/dP is 2.9 meV per GPa.", "The least direct gap changes by +8 meV when squeezed and by −6 meV when stretched, so its dE/d ln V is −0.37 eV and its dE/dP is 2.7 meV per GPa.", "The integral of the spin density's size, which is 1.25 μB per atom, changes by −0.13% when squeezed and by +0.13% when stretched, so d ln m/d ln V is 0.06.", "A slope of under 1 eV in the volume is within the method's error, so even its sign is unsure."]}, "run_times": {"this_property": ["r²SCAN+U relaxation in a fixed cell, 6 runs (28 atoms, 120 k-points, spin-polarised): from 33 s (2 steps) to 3.1 min (4 steps) on 16 vCPUs, summing to 9.9 min.", "r²SCAN+U single point with band energies, 3 runs (28 atoms, 120 k-points, spin-polarised): from 50 s to 74 s (both of those: bands at 61 k-points) on 16 vCPUs (Intel Xeon), summing to 3.0 min.", "Together these used 3.5 vCPU-hours."]}}